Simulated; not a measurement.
{"material": "TiAl(101) on MgO(110) (rock salt structure)", "family": "metal films on oxides and halides", "design": {"metal": "TiAl(101)", "substrate": "MgO(110)"}, "interface": "TiAl(101) on MgO(110) (rock salt structure)", "metal_structure": "L1₀", "model": "A clean film on a clean face, at 0 K. It is strained to a common cell with at least six of its atoms to a layer, and never to a smaller one or a multiple of that, even where the two lattices match, so it usually meets the face at many different sites. The work of adhesion is the work to part them, or twice the metal's surface energy if that is less. The contact angle follows from it by the Young–Dupré equation.", "method": "r²SCAN+rVV10 with PAW at 450 eV, in the DFT code. The learned potential PET-MAD searched for the face's reconstruction and the film's placing, and DFT relaxed the lowest that it found, with the ceramic's lower half held and the film's outer layers rigid. There is no dipole correction. Each material's crystal and surface energy, and an insulator's band edges, were calculated once beforehand, and aren't among this design's timed runs.", "check_against_measurements": {"summary": "The work of adhesion was compared with published wetting, mostly read at second hand (Harding 1970, Ogino 1973, Li 1992, Gladkikh 2015, and others). Nearly all is of liquid drops, whose works were divided by 0.78, the median ratio of the liquids' measured tensions to the calculated surface energies. On 46 pairs, changes were 0.73 J/m² off, against 0.84 for predicting none, but changes of substrate alone were no better than predicting none, and Fe, Co and Ni on silica came out about 1 J/m² too low. So the least change is supported only for a change of metal. A single contact angle, fitted to all pairs, does better, at 0.60. Pairs that reacted in the laboratory were left out, though some are allowed here, such as Ti on MgO. The angle was not scored, and the height and the barrier are unchecked. Three pairs that were found later, on Y₂O₃ and BaTiO₃, were missed by 0.4 to 0.6 J/m², and leave those figures nearly as they are. Only 16 of the listed crystals were compared, so the rest are unchecked, as are films of Sb, Bi and compounds.", "properties": {"work of adhesion": {"bar": "missed, with an error in a change of 0.73 J/m² where at most 0.45 was allowed, and 73% of signs right where 80% were needed", "least_change_taken_as_resolved": "0.8 J/m²"}}, "failed": {"a work of adhesion's change between two substrates": "an error in a change of 0.68 J/m², against a bar of 0.45 and 0.60 for predicting no change"}}, "known_limit": "The work to part is the strained film's, while the metal's surface energy is the unstrained one. The contact angle, the cap on the work of adhesion and any interface energy therefore mix the two, and may be biased where the strain changes the film's area by over 5%, as it does in this cell. The size of that bias wasn't calculated.", "warnings": ["The film is perfectly ordered, and none of its elements is let gather at a face. Its contact angle is only formal."], "work_of_adhesion_J_per_m2": 2.0, "work_to_part_J_per_m2": 2.0, "work_to_part_before_sides_relax_J_per_m2": 2.9, "work_to_part_by_PET_MAD_J_per_m2": 1.61, "given_back_as_sides_relax_J_per_m2": {"film": 0.78, "ceramic": 0.12}, "contact_angle_degrees": 91, "metal_surface_energy_J_per_m2": 2.05, "ceramic_surface_energy_mean_of_both_faces_J_per_m2": 2.67, "first_layer_above_highest_ceramic_atom_angstrom": 2.15, "first_layer_to_nearest_ceramic_atom": {"Al–O": {"least_angstrom": 1.92, "mean_angstrom": 2.7, "film_atoms": 5, "film_atoms_near_the_least": 2, "near_means_within_angstrom": 0.35}, "Al–Mg": {"least_angstrom": 2.7, "mean_angstrom": 2.78, "film_atoms": 5, "film_atoms_near_the_least": 5, "near_means_within_angstrom": 0.35}, "Ti–O": {"least_angstrom": 1.98, "mean_angstrom": 2.5, "film_atoms": 5, "film_atoms_near_the_least": 3, "near_means_within_angstrom": 0.35}, "Ti–Mg": {"least_angstrom": 2.72, "mean_angstrom": 2.85, "film_atoms": 5, "film_atoms_near_the_least": 4, "near_means_within_angstrom": 0.35}}, "in_the_top_angstrom_of_a_cell_of_the_bare_face": "1 O and 1 Mg", "area_angstrom2": 74.7, "film_principal_strains": [0.0416, 0.0358], "angle_as_laid_between_film_shortest_in_plane_bond_and_face_shortest_repeat_degrees": 35.3, "k_mesh": [5, 2, 1], "electron_barrier_with_HSE06_edges_eV": 2.15, "ceramic_HSE06_gap_on_its_mesh_eV": 6.61, "barrier_range_over_the_middle_atoms_eV": 0.36, "barrier_definition": "The bulk's HSE06 conduction edge, lined up on the electrostatic potential at the slab's middle atoms, less the slab's r²SCAN+rVV10 Fermi level. The range is the span of those atoms' line-ups. That span is between single sites of a thin, relaxed slab, and isn't the mean's error. In 173 test designs the innermost atoms alone moved the mean by at most about 0.25 eV.", "bulk_HSE06_and_r2SCAN_edges_seconds_on_16_CPUs": 3, "crystals": ["TiAl is indexed in P4/mmm, with a = 2.806 Å, c = 4.057 Å, as DFT relaxed it. It started from the Materials Project's entry mp-1953, which PET-MAD relaxed first."], "structure_relaxed_by_PET_MAD": {"cell_angstrom": [[2.966, 4.195, 0.0], [-11.866, 8.39, 0.0], [0.0, 0.0, 27.512]], "elements": ["O", "O", "O", "O", "O", "O", "Mg", "Mg", "Mg", "Mg", "Mg", "Mg", "O", "O", "O", "O", "O", "O", "Mg", "Mg", "Mg", "Mg", "Mg", "Mg", "O", "O", "O", "O", "O", "O", "Mg", "Mg", "Mg", "Mg", "Mg", "Mg", "O", "O", "O", "O", "O", "O", "Mg", "Mg", "Mg", "Mg", "Mg", "Mg", "O", "O", "O", "O", "O", "O", "Mg", "Mg", "Mg", "Mg", "Mg", "Mg", "O", "O", "O", "O", "O", "O", "Mg", "Mg", "Mg", "Mg", "Mg", "Mg", "Ti", "Ti", "Ti", "Ti", "Ti", "Al", "Al", "Al", "Al", "Al", "Ti", "Ti", "Ti", "Ti", "Ti", "Al", "Al", "Al", "Al", "Al", "Ti", "Ti", "Ti", "Ti", "Ti", "Al", "Al", "Al", "Al", "Al", "Ti", "Ti", "Ti", "Ti", "Ti", "Al", "Al", "Al", "Al", "Al"], "positions_angstrom": [[-8.902, 10.49, 5.5], [-5.936, 6.295, 5.5], [-8.902, 6.295, 5.5], [-2.969, 6.295, 5.5], [-0.003, 2.1, 5.5], [-2.969, 2.1, 5.5], [-8.902, 8.39, 5.569], [-2.969, 8.39, 5.569], [-5.935, 8.39, 5.569], [-2.969, 4.195, 5.569], [2.964, 4.195, 5.569], [-0.002, 4.195, 5.569], [-7.418, 8.391, 6.916], [-4.452, 4.196, 6.916], [-4.452, 8.391, 6.916], [-1.485, 4.196, 6.916], [-10.384, 8.391, 6.916], [1.481, 4.196, 6.916], [-7.417, 10.488, 6.87], [-4.451, 6.293, 6.87], [-7.417, 6.293, 6.87], [-1.484, 6.293, 6.87], [1.482, 2.097, 6.87], [-1.484, 2.097, 6.87], [-8.899, 10.488, 8.44], [-5.933, 6.293, 8.44], [-8.899, 6.293, 8.44], [-2.966, 6.293, 8.44], [-0.0, 2.098, 8.44], [-2.966, 2.098, 8.44], [-8.899, 8.39, 8.44], [-5.933, 4.195, 8.44], [-5.933, 8.39, 8.44], [-2.966, 4.195, 8.44], [0.0, 0.0, 8.44], [-0.0, 4.195, 8.44], [-7.403, 8.398, 9.914], [-4.454, 4.185, 9.914], [-4.456, 8.387, 9.923], [-1.482, 4.201, 9.934], [-10.38, 8.4, 9.915], [1.476, 4.189, 9.935], [-7.407, 10.503, 9.878], [-4.46, 6.282, 9.88], [-7.416, 6.298, 9.881], [-1.485, 6.296, 9.867], [1.486, 2.089, 9.869], [-1.482, 2.094, 9.893], [-8.867, 10.486, 11.384], [-5.95, 6.262, 11.415], [-5.899, 10.527, 11.4], [-3.011, 6.298, 11.388], [-0.033, 2.087, 11.434], [0.016, 6.3, 11.439], [-8.858, 8.412, 11.443], [-3.007, 8.379, 11.44], [-5.926, 8.399, 11.395], [-2.959, 4.203, 11.421], [2.95, 4.182, 11.441], [0.004, 4.186, 11.465], [-7.3, 8.449, 12.871], [-4.42, 4.151, 12.814], [-4.548, 8.35, 12.922], [-1.46, 4.321, 12.894], [-10.417, 8.426, 12.824], [1.45, 4.068, 12.927], [-7.354, 10.556, 12.821], [-4.496, 6.203, 12.839], [-7.414, 6.329, 12.831], [-1.568, 6.374, 12.75], [1.544, 2.032, 12.755], [-1.501, 2.08, 12.864], [-0.431, 10.944, 15.398], [-2.91, 12.603, 14.609], [-5.317, 14.174, 15.41], [-7.501, 16.107, 14.996], [-10.185, 17.249, 14.85], [-1.005, 8.116, 14.819], [-3.151, 9.81, 15.301], [-5.641, 11.151, 15.289], [-7.769, 12.849, 14.816], [-9.941, 14.597, 15.428], [-2.44, 8.108, 17.398], [-4.942, 9.598, 17.421], [-7.248, 11.404, 17.453], [-9.62, 12.997, 17.487], [-11.985, 14.738, 17.297], [0.238, 9.249, 17.406], [-2.241, 11.0, 17.45], [-4.535, 12.533, 17.394], [-7.064, 14.348, 17.397], [-9.299, 16.052, 17.428], [-1.56, 9.352, 19.704], [-3.934, 11.03, 19.704], [-6.307, 12.708, 19.704], [-8.68, 14.386, 19.704], [-11.053, 16.064, 19.704], [1.109, 10.61, 19.704], [-1.264, 12.288, 19.704], [-3.637, 13.966, 19.704], [-6.01, 15.644, 19.704], [-8.383, 17.322, 19.704], [-0.601, 10.709, 22.012], [-2.974, 12.387, 22.012], [-5.347, 14.065, 22.012], [-7.72, 15.743, 22.012], [-10.093, 17.421, 22.012], [-0.897, 7.772, 22.012], [-3.27, 9.45, 22.012], [-5.644, 11.129, 22.012], [-8.017, 12.807, 22.012], [-10.39, 14.485, 22.012]]}, "structure_relaxed_by_DFT": {"cell_angstrom": [[2.966, 4.195, 0.0], [-11.866, 8.39, 0.0], [0.0, 0.0, 27.512]], "elements": ["O", "O", "O", "O", "O", "O", "Mg", "Mg", "Mg", "Mg", "Mg", "Mg", "O", "O", "O", "O", "O", "O", "Mg", "Mg", "Mg", "Mg", "Mg", "Mg", "O", "O", "O", "O", "O", "O", "Mg", "Mg", "Mg", "Mg", "Mg", "Mg", "O", "O", "O", "O", "O", "O", "Mg", "Mg", "Mg", "Mg", "Mg", "Mg", "O", "O", "O", "O", "O", "O", "Mg", "Mg", "Mg", "Mg", "Mg", "Mg", "O", "O", "O", "O", "O", "O", "Mg", "Mg", "Mg", "Mg", "Mg", "Mg", "Ti", "Ti", "Ti", "Ti", "Ti", "Al", "Al", "Al", "Al", "Al", "Ti", "Ti", "Ti", "Ti", "Ti", "Al", "Al", "Al", "Al", "Al", "Ti", "Ti", "Ti", "Ti", "Ti", "Al", "Al", "Al", "Al", "Al", "Ti", "Ti", "Ti", "Ti", "Ti", "Al", "Al", "Al", "Al", "Al"], "positions_angstrom": [[-8.902, 10.49, 5.5], [-5.936, 6.295, 5.5], [-8.902, 6.295, 5.5], [-2.969, 6.295, 5.5], [-0.003, 2.1, 5.5], [-2.969, 2.1, 5.5], [-8.902, 8.39, 5.569], [-2.969, 8.39, 5.569], [-5.935, 8.39, 5.569], [-2.969, 4.195, 5.569], [2.964, 4.195, 5.569], [-0.002, 4.195, 5.569], [-7.418, 8.391, 6.916], [-4.452, 4.196, 6.916], [-4.452, 8.391, 6.916], [-1.485, 4.196, 6.916], [-10.384, 8.391, 6.916], [1.481, 4.196, 6.916], [-7.417, 10.488, 6.87], [-4.451, 6.293, 6.87], [-7.417, 6.293, 6.87], [-1.484, 6.293, 6.87], [1.482, 2.097, 6.87], [-1.484, 2.097, 6.87], [-8.899, 10.488, 8.44], [-5.933, 6.293, 8.44], [-8.899, 6.293, 8.44], [-2.966, 6.293, 8.44], [0.0, 2.098, 8.44], [-2.966, 2.098, 8.44], [-8.899, 8.39, 8.44], [-5.933, 4.195, 8.44], [-5.933, 8.39, 8.44], [-2.966, 4.195, 8.44], [0.0, 0.0, 8.44], [0.0, 4.195, 8.44], [-7.405, 8.399, 9.897], [-4.452, 4.181, 9.906], [-4.453, 8.384, 9.905], [-1.484, 4.195, 9.923], [-10.383, 8.402, 9.902], [1.476, 4.193, 9.925], [-7.408, 10.506, 9.877], [-4.458, 6.277, 9.883], [-7.415, 6.297, 9.88], [-1.489, 6.294, 9.879], [1.486, 2.092, 9.88], [-1.483, 2.094, 9.9], [-8.879, 10.498, 11.371], [-5.942, 6.258, 11.392], [-5.906, 10.527, 11.372], [-3.002, 6.284, 11.373], [-0.025, 2.095, 11.423], [0.005, 6.286, 11.435], [-8.851, 8.411, 11.434], [-3.009, 8.376, 11.444], [-5.921, 8.396, 11.376], [-2.971, 4.187, 11.412], [2.96, 4.196, 11.424], [-0.003, 4.187, 11.444], [-7.291, 8.435, 12.829], [-4.435, 4.138, 12.809], [-4.55, 8.366, 12.88], [-1.471, 4.25, 12.875], [-10.383, 8.428, 12.794], [1.448, 4.134, 12.897], [-7.374, 10.528, 12.786], [-4.484, 6.242, 12.824], [-7.414, 6.316, 12.807], [-1.571, 6.319, 12.767], [1.528, 2.059, 12.773], [-1.504, 2.093, 12.877], [-0.454, 10.965, 15.409], [-2.952, 12.619, 14.568], [-5.253, 14.169, 15.399], [-7.406, 16.37, 14.881], [-10.301, 17.102, 14.841], [-1.111, 8.239, 14.712], [-3.172, 9.849, 15.304], [-5.556, 11.169, 15.277], [-7.646, 12.701, 14.697], [-9.398, 14.601, 15.383], [-2.376, 8.167, 17.348], [-4.919, 9.6, 17.412], [-7.209, 11.448, 17.41], [-9.571, 13.044, 17.491], [-11.838, 14.8, 16.936], [0.287, 9.291, 17.378], [-2.218, 11.02, 17.433], [-4.49, 12.549, 17.366], [-7.058, 14.4, 17.341], [-9.259, 16.143, 17.385], [-1.524, 9.395, 19.637], [-3.897, 11.073, 19.637], [-6.27, 12.751, 19.637], [-8.643, 14.43, 19.637], [-11.016, 16.108, 19.637], [1.146, 10.654, 19.637], [-1.227, 12.332, 19.637], [-3.6, 14.01, 19.637], [-5.974, 15.688, 19.637], [-8.347, 17.366, 19.637], [-0.564, 10.753, 21.944], [-2.937, 12.431, 21.944], [-5.31, 14.109, 21.944], [-7.683, 15.787, 21.944], [-10.057, 17.465, 21.944], [-0.86, 7.816, 21.944], [-3.234, 9.494, 21.944], [-5.607, 11.172, 21.944], [-7.98, 12.85, 21.944], [-10.353, 14.528, 21.944]]}, "run_times": ["search of a film's placings with PET-MAD (112 atoms): 96 s on 16 vCPUs (AMD EPYC).", "r²SCAN+rVV10 relaxation of a slab, 5 runs (40 to 112 atoms): 44 to 397 s each on 16 vCPUs (AMD EPYC).", "r²SCAN+rVV10 levels of a slab (112 atoms): 62 s on 16 vCPUs (AMD EPYC)."]}